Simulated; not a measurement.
{"formula": "Ba2Au15In2", "space_group": "R-3m", "property": "orbital make-up of the electronic states", "method": {"name": "r²SCAN, with Löwdin's projections of the states", "program": "our DFT code", "known_error": "In our tests on 61 crystals, our DFT code and VASP agreed within 0.05 eV on a centre and 1 point on a share nine times in ten, but another choice of orbitals often changes a share by 10 to 60% of itself, and typically moves a centre by 0.1 eV, or by 0.3 for an early metal's d and 0.7 for a metal's p."}, "notes": ["Our DFT code projects the states on free atoms' orbitals, made orthogonal by Löwdin's method, and our own script averages over energy, so counts and shares are approximate.", "A shell's centre is the mean energy of the middle 80% of its filled states, over all its element's atoms, and its marks are the means around their 10% and 90% points. Its count includes its share of the bonds, so a formally empty shell has one too.", "Energies are from the Fermi level, and states are counted down to −12 eV, or −17 for Ba 5p, In 5s and In 5p. A shell may have gaps between its marks, so its centre is a mean and needn't be a level. Weight in a distant band can pull a mark far out, and the centre too.", "Densities of states are of both spins, and are converged to about 5%, except beside narrow peaks and in dips. Those at the Fermi level are averaged over about 0.1 eV, so beside a steep edge they take in its tail.", "The empty d shell of Ba is projected on for the shares, and not for the counts.", "The d shell of Ba is wide enough to take in part of the neighbours' states, so its weight at the Fermi level can be too high.", "These states are calculated without spin–orbit coupling, which would split Au 5d, Ba 5p and In 5p."], "caution": "Some of these results are doubtful; see the notes after them.", "structure": {"cell": {"a": 9.795, "c": 14.352}, "sites": [["Ba", "6c", 0, 0, 0.3478], ["Au", "9d", 0.5, 0, 0.5], ["Au", "18f", 0.3084, 0, 0], ["Au", "18h", 0.1652, 0.8348, 0.4866], ["In", "6c", 0, 0, 0.0994]], "relaxed_in": "r²SCAN", "starting_structure": "a calculated one from the Alexandria database"}, "values": {"filled_shells": {"Ba 5p": {"electrons_per_atom": 6.0, "centre_eV": -13.7, "lower_mark_eV": -13.8, "upper_mark_eV": -13.1}, "Au 5d": {"electrons_per_atom": 9.8, "centre_eV": -4.48, "lower_mark_eV": -6.3, "upper_mark_eV": -2.7}, "In 5s": {"electrons_per_atom": 1.5, "centre_eV": -5.27, "lower_mark_eV": -8.7, "upper_mark_eV": -1.3}, "In 5p": {"electrons_per_atom": 2.2, "centre_eV": -3.85, "lower_mark_eV": -7.5, "upper_mark_eV": -0.3}}, "states_at_the_fermi_level_per_eV_per_atom": 0.4, "mean_states_per_eV_per_atom_in_ranges_from_the_fermi_level": {"−1.5 to 0 eV": 0.27, "−0.3 to 0 eV": 0.34, "0 to 0.3 eV": 0.41, "0 to 1.5 eV": 0.38}, "shares_at_the_fermi_level_percent": {"Au 5d": 22, "In 5p": 21, "Ba 5d": 13, "In 5s": 2, "the rest": 41}, "states_at_the_fermi_level_per_eV_per_atom_of_its_element": {"Ba 5d": 0.52, "Au 5d": 0.11, "In 5s": 0.073, "In 5p": 0.82}}, "ground_state": {"method": "r²SCAN", "program": "our DFT code", "energy_above_hull_meV_per_atom": 35, "magnetic_order": "none"}, "notes_on_the_results": {"notes": ["Within 1.5 eV of the Fermi level the density of states, per eV and atom and averaged over about 0.1 eV, is highest (0.46) at +0.35 eV. Within 1.5 eV of the Fermi level it is lowest (0.24) at −0.85 eV.", "The rest of the states lies in shells that aren't named, such as most elements' outer s, or in no orbital, as between the atoms. At the Fermi level it is so large that the named shells are a poor description. Most metals' empty p shells aren't projected on, so their neighbours' counts and shares take in part of that weight."]}, "run_times": {"this_property": ["Our DFT code, r²SCAN single point with density of states, 2 runs (19 atoms, 5×5×5 k-mesh, 9×9×9 k-mesh for the density of states): 67 to 90 s each on 16 vCPUs (Intel Xeon).", "Of these, the runs added for the analysis of the shells (methods run: r²SCAN) used 18 vCPU-minutes.", "Of these, the runs added for the analysis of the Fermi level (methods run: r²SCAN) used 24 vCPU-minutes.", "A calculation may also rest on runs that weren't added for it."]}}